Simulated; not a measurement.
{"formula": "Ca4BiO(PO4)3", "space_group": "P2_1/m", "property": "relaxed structure and formation energy", "method": {"name": "r²SCAN", "program": "dft", "known_error": "On oxides and halides in our tests, it missed measured formation enthalpies by 0.07 eV per atom and volumes by 1% on average. Its competing phases and elements may have used any of our builds. Put on one zero, their energies agreed within 0.13 meV per atom in nine of ten, but about one magnetic run in fifty ended in another state."}, "notes": ["A learned potential took the relaxation's first steps, and DFT finished it. No distortion of lower symmetry was looked for, except any that an order of spins or orbitals brings, so the crystal may be unstable against one.", "The values with spin–orbit coupling rest on a further run, with no atom moved. All the others leave it out. In our tests on four compounds of Pb, formation energies lay 0.12 eV per atom below measured enthalpies on average without the coupling, and 0.03 below with it.", "The hull is built from a list of measured and predicted phases of these elements, in the same method. Most of those were relaxed by a learned potential and then loosely by DFT, which in a few left the potential's cell as it was.", "Without spin–orbit coupling, which lowers free atoms of Tl, Pb, Bi and Po, the cohesive energy is too high.", "A label such as Ca1 counts that element's sites, in the structure's order.", "The formation energy is relative to fcc Ca, rhombohedral Bi, black P (measured enthalpies usually start from red P or else from white P, which lies higher) and O₂ molecules.", "Our list of phases has no other structure of this formula, so none was compared.", "With spin–orbit coupling a gap in r²SCAN is usually too narrow, so it needn't be nearer the real one than the gap without."], "caution": "Some of these results are doubtful; see the notes after them.", "values": {"formation_energy_eV_per_atom": -2.902, "energy_above_hull_meV_per_atom": 1, "cohesive_energy_eV_per_atom": 5.65, "band_gap_eV": 4.52, "gap_is_direct": false, "least_direct_gap_eV": 4.62, "density_g_per_cm3": 4.16, "volume_Å3_per_atom": 12.74, "magnetic_order": "none", "formation_energy_with_spin_orbit_eV_per_atom": -2.88, "band_gap_with_spin_orbit_eV": 3.91, "least_direct_gap_with_spin_orbit_eV": 3.91, "dimensions_of_bonding": 3, "is_polar": false, "nearest_neighbours_Å": {"P–O": 1.53, "Bi–O": 2.06, "Ca–O": 2.27}, "neighbours": {"Ca1": "7 O (6 at 2.27 to 2.48 and 1 at 2.85 Å) [distorted CaO₇ pentagonal bipyramid; 2 more O at 3.37 Å]", "Ca2": "7 O (6 at 2.27 to 2.48 and 1 at 2.79 Å) [distorted CaO₇ pentagonal bipyramid]", "Ca3": "9 O at 2.38 to 2.85 Å", "Bi": "6 O (1 at 2.06 and 5 at 2.43 to 2.67 Å) [1 more O at 3.00 Å]", "P1, P2 and P3": "4 O at 1.53 to 1.56 Å", "O1 and O3": "1 P at 1.54 Å and 3 Ca at 2.38 to 2.49 Å", "O2": "1 P at 1.54 Å, 2 Ca at 2.41 Å and 1 Bi at 2.67 Å", "O4": "1 P at 1.54 Å and 2 Ca at 2.38 Å", "O5, O6 and O9": "1 P at 1.53 to 1.54 Å and 3 Ca (2 at 2.38 to 2.48 and 1 at 2.79 to 2.85 Å)", "O7": "1 Bi at 2.06 Å and 2 Ca at 2.27 Å", "O8 and O10": "1 P at 1.54 to 1.56 Å, 2 Ca (1 at 2.42 to 2.48 and 1 at 2.78 to 2.85 Å) and 1 Bi at 2.43 to 2.46 Å"}, "shortest_distances_of_other_pairs_Å": {"Ca–P": 3.05, "Ca–Ca": 3.43, "Ca–Bi": 3.71}, "lowest_mixture_of_other_formulas": [{"formula": "Ca3(PO4)2", "space_group": "R3", "share_of_atoms": 0.619, "formation_energy_eV_per_atom": -3.138, "structure_is_from": "the Materials Project"}, {"formula": "CaBiO(PO4)", "space_group": "P-1", "share_of_atoms": 0.381, "formation_energy_eV_per_atom": -2.52, "structure_is_by_analogy": true}], "energy_above_that_mixture_meV_per_atom": 1}, "structure": {"cell": {"a": 9.425, "b": 6.919, "c": 9.451, "beta": 119.77}, "sites": [["Ca", "2e", 0.0004, 0.25, 0.2648], ["Ca", "2e", 0.7553, 0.25, 0.503], ["Ca", "4f", 0.3374, 0.5022, 0.1692], ["Bi", "2e", 0.2165, 0.25, 0.7171], ["P", "2e", 0.0293, 0.25, 0.9032], ["P", "2e", 0.3732, 0.25, 0.4671], ["P", "2e", 0.5987, 0.25, 0.1303], ["O", "2e", 0.122, 0.25, 0.0903], ["O", "2e", 0.4102, 0.25, 0.0406], ["O", "2e", 0.4642, 0.25, 0.3691], ["O", "2e", 0.4966, 0.25, 0.6507], ["O", "2e", 0.6673, 0.25, 0.0132], ["O", "2e", 0.8442, 0.25, 0.8318], ["O", "2e", 0.9963, 0.25, 0.5033], ["O", "4f", 0.0856, 0.0719, 0.843], ["O", "4f", 0.2616, 0.0706, 0.4164], ["O", "4f", 0.3426, 0.5718, 0.7563]], "relaxed_in": "r²SCAN", "before_relaxation": {"source": "a guess, made by putting other elements into another crystal's structure, and relaxing or resizing it with learned potentials", "space_group": "P2_1/m", "cell": {"a": 9.449, "b": 6.951, "c": 9.491, "beta": 119.77}, "sites": [["Ca", "2e", 0.0015, 0.25, 0.2663], ["Ca", "2e", 0.7571, 0.25, 0.5053], ["Ca", "4f", 0.3376, 0.5021, 0.1696], ["Bi", "2e", 0.2155, 0.25, 0.7176], ["P", "2e", 0.0278, 0.25, 0.903], ["P", "2e", 0.3744, 0.25, 0.4665], ["P", "2e", 0.6, 0.25, 0.1307], ["O", "2e", 0.1219, 0.25, 0.0897], ["O", "2e", 0.4121, 0.25, 0.0427], ["O", "2e", 0.465, 0.25, 0.3687], ["O", "2e", 0.4978, 0.25, 0.6498], ["O", "2e", 0.666, 0.25, 0.0118], ["O", "2e", 0.8434, 0.25, 0.8332], ["O", "2e", 0.997, 0.25, 0.5035], ["O", "4f", 0.0825, 0.0727, 0.8414], ["O", "4f", 0.2632, 0.0711, 0.4163], ["O", "4f", 0.3393, 0.5729, 0.7559]]}}, "notes_on_the_results": {"notes": ["Through their 7 O, Ca1 and Ca2 each share edges with 4 Ca and 1 P, and corners with 3 Ca, 3 Bi and 4 P. Through its 9 O, Ca3 shares faces with 2 Ca, edges with 4 Ca, 1 Bi and 3 P, and corners with 1 Bi and 3 P. Through its 6 O, Bi shares edges with 2 Ca and 1 P, and corners with 8 Ca and 3 P. Through its 4 O, P1 shares edges with 2 Ca and 1 Bi, and corners with 6 Ca. Through its 4 O, P2 shares edges with 3 Ca, and corners with 5 Ca. Through its 4 O, P3 shares edges with 3 Ca, and corners with 3 Ca and 3 Bi.", "The relaxed crystal is itself among the listed phases, one built by analogy with a form of Sr₄BiP₃O₁₃.", "No moments survive from a start with parallel spins.", "The band gap is indirect, from a point near k = (0, 0.4, 0.5) to the zone-boundary point k = (0.5, 0, −0.5). The least direct gap lies at the zone-boundary point k = (0.5, 0, −0.5). Here k is in the reciprocal axes of the conventional cell.", "Its band edges weren't searched for again with spin–orbit coupling, so its gap with that may be too wide.", "Without spin–orbit coupling, a wide gap in r²SCAN of an oxide of Bi is typically within about 10% of the measured edge of absorption."]}, "run_times": {"relaxation_and_ground_state": ["The learned potential PET-MAD, first guess at the structure, which DFT may not use (42 atoms): 16 s on 4 vCPUs (AMD EPYC).", "r²SCAN single point, 2 runs (42 atoms): 17 s (24 k-points, spin-polarised) and 20 s (80 k-points) on 16 vCPUs (AMD EPYC).", "r²SCAN single point (42 atoms, 16 k-points): 25 s on 4 vCPUs (AMD EPYC).", "r²SCAN relaxation (42 atoms, 24 k-points, 8 steps): 22 s on 16 vCPUs (AMD EPYC).", "r²SCAN single point with band energies, 3 runs (42 atoms, 24 k-points): from 16 s (bands at 17 k-points) to 39 s (bands at 76 k-points) on 16 vCPUs (AMD EPYC), summing to 73 s.", "r²SCAN+SOC single point with band energies (42 atoms, 16 k-points, bands at 14 k-points): 38 s on 16 vCPUs (AMD EPYC).", "Together these used 48 vCPU-minutes."]}}